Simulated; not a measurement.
{"material": "TiRh₃ on AlGaN₂(000-1)", "family": "contacts to nitride semiconductors", "design": {"semiconductor": "AlGaN2", "face": "(000-1)", "contact": "TiRh3"}, "name": "TiRh₃ on AlGaN₂(000-1)", "semiconductor": "AlGaN2", "semiconductor_face": "(000-1)", "contact": "TiRh3", "contact_structure": "relaxed from COD 1537861", "contact_space_group": "Pm-3m", "spin": "none, so any magnetic order is left out", "terminating_element": null, "segregated_element": null, "method": "Periodic cells of alternating semiconductor and contact, each with two interfaces and its own orientation of the contact, which takes the strain. The learned potential PET-MAD chose each cell's endings and arrangement. Our DFT code then relaxed all but the semiconductor's middle in r²SCAN (PAW, 480 eV). A barrier joins r²SCAN's Fermi level to the bulk's HSE06 band edges through the electrostatic potential in that middle, with spin–orbit coupling in the valence edge. It is the named face's, and the interface energy is the mean of that face's and the opposite one's. The interface energy is against the bulk semiconductor and the strained contact, whose strain energy is the learned potential's, at the chemical potentials given, which are in the middle of any range that is left free, and against the pure element for any added atoms. That with no reservoir has each cell at the potentials that favour it least, of those that the two crystals allow with the difference between the two mixed elements held as given. A relaxation has settled once its forces are under 0.12 eV/Å and the next step promises under 0.03 eV, or once they are under 0.35 eV/Å and two steps have gained under 0.03 eV.", "check_against_measurements": {"summary": "This method failed its comparison with measurements on such contacts. Against published electron barriers of 13 contacts on GaN and AlN, it was 1.16 eV off (root mean square), though studies of n-type and p-type layers differ by more than that among themselves. Within one study, the difference between two contacts was 1.00 eV off, which is worse than the 0.42 eV of predicting none. AlGaN₂, BN, most compounds and interface energies are unchecked. That comparison came before the search was made to favour stoichiometric faces, and a rerun of most of its cases was still worse than predicting none. The calculated gaps of GaN and AlN are 3.15 and 5.61 eV, against a measured 3.43 (Liu et al., MRS Proceedings) and 6.02 (Physical Review B 82, 075208, 2010). So these values are this method's, and aren't known to be a real contact's.", "properties": {}}, "notes": ["across this face the ordered alloy is a stack of pure planes, and each face is tried with only three of its four endings, so which parent compound's layer the contact meets, and a surplus of up to a plane, needn't be a preference", "on this polar face the barrier is rough, as the potential's slope in the semiconductor's middle is followed in a straight line to the face", "every interface is clean and at 0 K; the search lets the outer 3 to 4 Å of each crystal mix, which for a reactive metal can take up most or all of the contact, as that may be only 11 Å thick", "the search is short and can miss the lowest arrangement, and the barriers have no image lowering or band bending", "the k-mesh is shifted to leave out the zone's centre, so states at a band's very edge aren't sampled; a negative barrier means that the Fermi level lies in the band, and its size is rough", "VASP supplied the band edges' small steps from the k-mesh to the true extrema, and the spin–orbit shift", "the two mixed elements' chemical potentials differ as the energies of formation of AlN and GaN do, or as nearly as the contact allows", "in choosing the cells, any more or less N than a stoichiometric face has was priced at whichever end of the semiconductor's range of chemical potentials favours it least", "AlGaN₂ is an ordered crystal, which stands for the alloy with equal parts", "the search could add or remove outer atoms, so the element that meets the contact needn't be the one that usually ends this face"], "electron_barrier_eV": 1.69, "hole_barrier_eV": 2.5, "hse06_band_gap_eV": 4.18, "interface_energy_J_per_m2": 1.55, "interface_energy_with_no_reservoir_J_per_m2": 2.18, "values_are": "means over the cells", "cells_without_a_result": 0, "barrier_standard_error_eV": 0.25, "barrier_standard_error_is": "from these cells' scatter", "chemical_potentials_against_the_elements_eV": {"Al": -2.6, "Ga": -0.65, "N": -0.65, "Ti": -1.35, "Rh": -0.45}, "cells": [{"contact_face": "(111)", "contact_strains_percent": [0.8, 0.8], "area_angstrom2": 25.7, "formula": "Al12Ga12N24Rh17Ti7", "electron_barrier_eV": 1.44, "hole_barrier_eV": 2.74, "interface_energy_J_per_m2": 1.62, "rough_electron_barrier_at_the_opposite_face_eV": 2.72, "k_mesh": [6, 6, 1], "largest_force_eV_per_angstrom": 0.08, "relaxation_settled": true, "thickest_mixed_layer_angstrom": 0.0, "contact_atoms": 24, "contact_atoms_over_3.6_angstrom_from_the_semiconductors": 16, "structure_from_the_learned_potential": {"lattice_angstrom": [[4.718, 2.724, 0.0], [-4.718, 2.724, 0.0], [0.802, 0.644, 33.842]], "species": ["Ti", "Rh", "Rh", "Rh", "Rh", "Rh", "Rh", "Ti", "Ga", "Ga", "Ga", "N", "N", "N", "Al", "Al", "Al", "N", "N", "N", "Ga", "Ga", "Ga", "N", "N", "N", "Al", "Al", "Al", "N", "N", "N", "Ga", "Ga", "Ga", "N", "N", "N", "Al", "Al", "Al", "N", "N", "N", "Ga", "Ga", "Ga", "N", "N", "N", "Al", "Al", "Al", "N", "N", "N", "Ti", "Rh", "Rh", "Ti", "Rh", "Rh", "Rh", "Ti", "Ti", "Rh", "Rh", "Rh", "Ti", "Rh", "Rh", "Rh"], "cartesian_positions_angstrom": [[-4.69, 2.739, -12.5], [-2.347, 4.085, -12.556], [-2.317, 1.36, -12.551], [0.021, 2.749, -12.546], [-0.749, 4.117, -10.366], [-3.145, 2.737, -10.37], [-0.758, 1.344, -10.359], [1.589, 2.731, -10.47], [-3.161, 3.602, -7.978], [-1.54, 0.91, -7.974], [-0.017, 3.655, -7.974], [1.574, 2.722, -7.349], [-1.573, 2.724, -7.271], [0.0, -0.002, -7.228], [-1.572, 2.723, -5.375], [0.001, -0.001, -5.354], [1.574, 2.723, -5.405], [-3.142, 3.638, -4.81], [-1.581, 0.905, -4.81], [0.006, 3.624, -4.811], [-3.145, 3.632, -2.846], [-1.573, 0.908, -2.846], [0.0, 3.632, -2.846], [-1.573, 2.724, -2.178], [0.0, 0.0, -2.178], [1.573, 2.724, -2.178], [-1.573, 2.724, -0.286], [0.0, 0.0, -0.286], [1.573, 2.724, -0.286], [-3.145, 3.632, 0.286], [-1.573, 0.908, 0.286], [0.0, 3.632, 0.286], [-3.145, 3.632, 2.252], [-1.573, 0.908, 2.252], [0.0, 3.632, 2.252], [-1.573, 2.724, 2.919], [0.0, 0.0, 2.919], [1.573, 2.724, 2.919], [-1.572, 2.724, 4.807], [0.0, 0.002, 4.799], [1.575, 2.724, 4.8], [-3.149, 3.632, 5.395], [-1.574, 0.905, 5.398], [0.005, 3.635, 5.391], [0.016, 3.645, 7.334], [1.561, 0.91, 7.341], [3.142, 3.623, 7.345], [-1.561, 2.734, 7.988], [1.567, 2.715, 8.047], [-0.008, 0.004, 8.054], [-1.51, 2.759, 9.828], [1.564, 2.66, 9.929], [4.655, 2.75, 9.943], [-1.64, 0.981, 10.48], [-3.116, 3.542, 10.498], [0.033, 3.645, 10.562], [-3.071, 1.873, 12.011], [-0.919, 0.594, 12.548], [1.649, 1.669, 12.558], [-0.644, 3.318, 12.621], [0.834, 3.374, 14.555], [-1.607, 2.033, 14.671], [3.183, 2.008, 14.713], [0.763, 0.641, 14.727], [2.412, 3.376, 16.931], [-2.326, 3.374, 16.904], [0.054, 4.72, 16.881], [0.035, 2.021, 16.861], [-0.758, 3.376, 19.044], [-0.745, 0.639, 19.082], [1.591, 2.023, 19.089], [-3.098, 2.018, 19.101]]}, "structure_relaxed_in_r2scan": {"lattice_angstrom": [[4.718, 2.724, 0.0], [-4.718, 2.724, 0.0], [0.828, 0.627, 33.823]], "species": ["Ti", "Rh", "Rh", "Rh", "Rh", "Rh", "Rh", "Ti", "Ga", "Ga", "Ga", "N", "N", "N", "Al", "Al", "Al", "N", "N", "N", "Ga", "Ga", "Ga", "N", "N", "N", "Al", "Al", "Al", "N", "N", "N", "Ga", "Ga", "Ga", "N", "N", "N", "Al", "Al", "Al", "N", "N", "N", "Ga", "Ga", "Ga", "N", "N", "N", "Al", "Al", "Al", "N", "N", "N", "Ti", "Rh", "Rh", "Ti", "Rh", "Rh", "Rh", "Ti", "Ti", "Rh", "Rh", "Rh", "Ti", "Rh", "Rh", "Rh"], "cartesian_positions_angstrom": [[-4.709, 2.735, -12.462], [-2.356, 4.085, -12.554], [-2.34, 1.36, -12.553], [0.012, 2.738, -12.552], [-0.76, 4.108, -10.363], [-3.143, 2.736, -10.363], [-0.772, 1.355, -10.361], [1.583, 2.73, -10.497], [-3.168, 3.606, -7.986], [-1.535, 0.901, -7.988], [-0.01, 3.664, -7.987], [1.576, 2.724, -7.328], [-1.572, 2.724, -7.278], [0.002, -0.001, -7.214], [-1.572, 2.724, -5.388], [0.001, 0.0, -5.357], [1.574, 2.724, -5.41], [-3.139, 3.639, -4.799], [-1.581, 0.908, -4.799], [0.004, 3.625, -4.799], [-3.145, 3.632, -2.846], [-1.573, 0.908, -2.846], [0.0, 3.632, -2.846], [-1.573, 2.724, -2.178], [0.0, 0.0, -2.178], [1.573, 2.724, -2.178], [-1.573, 2.724, -0.286], [0.0, 0.0, -0.286], [1.573, 2.724, -0.286], [-3.145, 3.632, 0.286], [-1.573, 0.908, 0.286], [0.0, 3.632, 0.286], [-3.145, 3.632, 2.252], [-1.573, 0.908, 2.252], [0.0, 3.632, 2.252], [-1.573, 2.724, 2.919], [0.0, 0.0, 2.919], [1.573, 2.724, 2.919], [-1.574, 2.724, 4.813], [-0.002, 0.002, 4.806], [1.572, 2.724, 4.806], [-3.151, 3.633, 5.389], [-1.575, 0.905, 5.392], [0.003, 3.636, 5.385], [0.013, 3.644, 7.338], [1.558, 0.91, 7.346], [3.139, 3.623, 7.352], [-1.566, 2.733, 7.969], [1.564, 2.717, 8.03], [-0.009, 0.002, 8.036], [-1.518, 2.759, 9.829], [1.557, 2.661, 9.934], [4.656, 2.749, 9.945], [-1.639, 0.973, 10.454], [-3.12, 3.554, 10.477], [0.021, 3.643, 10.53], [-3.01, 1.899, 12.01], [-0.894, 0.614, 12.554], [1.694, 1.649, 12.583], [-0.572, 3.358, 12.617], [0.836, 3.34, 14.59], [-1.604, 2.045, 14.646], [3.209, 2.017, 14.724], [0.755, 0.631, 14.738], [2.421, 3.36, 16.923], [-2.326, 3.358, 16.895], [0.057, 4.698, 16.89], [0.032, 1.999, 16.877], [-0.756, 3.357, 19.051], [-0.735, 0.623, 19.087], [1.601, 2.004, 19.084], [-3.1, 2.01, 19.097]]}}, {"contact_face": "(100)", "contact_strains_percent": [0.8, -3.0], "area_angstrom2": 42.8, "formula": "Al20Ga20N41Rh29Ti12", "electron_barrier_eV": 1.94, "hole_barrier_eV": 2.25, "interface_energy_J_per_m2": 1.48, "rough_electron_barrier_at_the_opposite_face_eV": 2.49, "k_mesh": [6, 4, 1], "largest_force_eV_per_angstrom": 0.07, "relaxation_settled": true, "thickest_mixed_layer_angstrom": 0.0, "contact_atoms": 41, "contact_atoms_over_3.6_angstrom_from_the_semiconductors": 29, "structure_from_the_learned_potential": {"lattice_angstrom": [[4.718, 2.724, 0.0], [-6.291, 5.448, 0.0], [0.852, 1.284, 34.475]], "species": ["Rh", "Rh", "Rh", "Rh", "Rh", "Rh", "Ti", "Ti", "Rh", "Ti", "Rh", "Rh", "N", "Ga", "Ga", "Ga", "Ga", "Ga", "N", "N", "N", "N", "N", "Al", "Al", "Al", "Al", "Al", "N", "N", "N", "N", "N", "Ga", "Ga", "Ga", "Ga", "Ga", "N", "N", "N", "N", "N", "Al", "Al", "Al", "Al", "Al", "N", "N", "N", "N", "N", "Ga", "Ga", "Ga", "Ga", "Ga", "N", "N", "N", "N", "N", "Al", "Al", "Al", "Al", "Al", "N", "N", "N", "N", "N", "Ga", "Ga", "Ga", "Ga", "Ga", "N", "N", "N", "N", "N", "Al", "Al", "Al", "Al", "Al", "N", "N", "N", "N", "N", "Rh", "Rh", "Ti", "Ti", "Ti", "Rh", "Rh", "Rh", "Rh", "Rh", "Rh", "Ti", "Ti", "Ti", "Rh", "Rh", "Rh", "Rh", "Rh", "Rh", "Rh", "Rh", "Rh", "Ti", "Ti", "Ti", "Rh", "Rh", "Rh"], "cartesian_positions_angstrom": [[-1.677, 6.405, -12.481], [0.939, 1.886, -12.41], [-4.06, 5.036, -12.43], [3.32, 3.244, -12.388], [-0.398, 4.114, -12.383], [-2.77, 2.733, -12.376], [-3.392, 6.924, -10.602], [-0.964, 2.331, -10.571], [-2.327, 4.522, -10.479], [0.081, 5.851, -10.525], [1.442, 3.625, -10.345], [-5.72, 5.653, -10.391], [-1.662, 6.415, -9.687], [-3.076, 3.671, -8.059], [3.094, 3.598, -8.022], [0.07, 3.658, -8.046], [1.497, 0.872, -7.983], [-1.6, 6.36, -7.772], [-1.525, 2.722, -7.355], [0.048, 5.469, -7.315], [1.565, 2.683, -7.263], [-3.197, 5.444, -7.248], [4.661, 2.742, -7.226], [-3.163, 5.438, -5.361], [-1.558, 2.724, -5.418], [0.026, 5.445, -5.392], [-0.015, 0.015, -5.346], [1.573, 2.718, -5.372], [-4.724, 6.354, -4.79], [-3.131, 3.623, -4.816], [-1.568, 6.349, -4.826], [3.134, 3.643, -4.805], [0.0, 3.632, -4.822], [-4.718, 6.356, -2.846], [-3.145, 3.632, -2.846], [-1.573, 6.356, -2.846], [3.145, 3.632, -2.846], [0.0, 3.632, -2.846], [-3.145, 5.448, -2.178], [-1.573, 2.724, -2.178], [0.0, 5.448, -2.178], [0.0, 0.0, -2.178], [1.573, 2.724, -2.178], [-3.145, 5.448, -0.286], [-1.573, 2.724, -0.286], [0.0, 5.448, -0.286], [0.0, 0.0, -0.286], [1.573, 2.724, -0.286], [-4.718, 6.356, 0.286], [-3.145, 3.632, 0.286], [-1.573, 6.356, 0.286], [3.145, 3.632, 0.286], [0.0, 3.632, 0.286], [-4.718, 6.356, 2.252], [-3.145, 3.632, 2.252], [-1.573, 6.356, 2.252], [3.145, 3.632, 2.252], [0.0, 3.632, 2.252], [-3.145, 5.448, 2.919], [-1.573, 2.724, 2.919], [0.0, 5.448, 2.919], [0.0, 0.0, 2.919], [1.573, 2.724, 2.919], [-3.143, 5.448, 4.81], [-1.571, 2.725, 4.806], [0.002, 5.445, 4.809], [0.002, 0.002, 4.81], [1.571, 2.727, 4.809], [-4.716, 6.36, 5.385], [-3.143, 3.627, 5.391], [-1.568, 6.355, 5.385], [3.143, 3.636, 5.391], [-0.004, 3.629, 5.403], [-3.142, 3.622, 7.346], [3.137, 3.641, 7.345], [-1.561, 6.353, 7.338], [1.575, 0.922, 7.338], [-0.007, 3.629, 7.367], [-0.004, 0.007, 7.983], [-3.143, 5.443, 7.983], [1.573, 2.735, 8.033], [0.009, 5.445, 8.033], [-1.58, 2.721, 8.069], [-3.13, 5.468, 9.852], [-6.265, 5.452, 9.852], [0.001, 5.451, 9.926], [1.575, 2.724, 9.926], [-1.592, 2.713, 9.966], [-1.576, 6.368, 10.386], [-4.708, 6.348, 10.386], [-0.008, 3.628, 10.514], [-3.159, 3.665, 10.553], [3.167, 3.604, 10.553], [-1.426, 6.007, 12.415], [1.347, 1.21, 12.416], [-3.608, 4.272, 12.434], [3.464, 2.906, 12.433], [-0.034, 3.61, 12.52], [-0.586, 1.791, 14.234], [-1.883, 4.04, 14.234], [1.784, 3.16, 14.253], [0.488, 5.408, 14.249], [-3.2, 6.319, 14.357], [-5.561, 4.96, 14.355], [-3.735, 4.524, 16.261], [-0.053, 3.597, 16.309], [3.628, 2.674, 16.26], [-1.353, 5.849, 16.234], [-2.407, 2.242, 16.196], [1.242, 1.345, 16.234], [-1.889, 4.048, 18.176], [1.787, 3.15, 18.17], [-5.56, 4.957, 18.18], [-3.198, 6.322, 18.169], [0.477, 5.412, 18.182], [-0.58, 1.785, 18.182], [-3.719, 4.509, 20.084], [-0.051, 3.602, 20.096], [3.609, 2.682, 20.102], [-1.376, 5.849, 20.128], [-2.412, 2.237, 20.128], [1.268, 1.347, 20.113]]}, "structure_relaxed_in_r2scan": {"lattice_angstrom": [[4.718, 2.724, 0.0], [-6.291, 5.448, 0.0], [0.878, 1.311, 34.453]], "species": ["Rh", "Rh", "Rh", "Rh", "Rh", "Rh", "Ti", "Ti", "Rh", "Ti", "Rh", "Rh", "N", "Ga", "Ga", "Ga", "Ga", "Ga", "N", "N", "N", "N", "N", "Al", "Al", "Al", "Al", "Al", "N", "N", "N", "N", "N", "Ga", "Ga", "Ga", "Ga", "Ga", "N", "N", "N", "N", "N", "Al", "Al", "Al", "Al", "Al", "N", "N", "N", "N", "N", "Ga", "Ga", "Ga", "Ga", "Ga", "N", "N", "N", "N", "N", "Al", "Al", "Al", "Al", "Al", "N", "N", "N", "N", "N", "Ga", "Ga", "Ga", "Ga", "Ga", "N", "N", "N", "N", "N", "Al", "Al", "Al", "Al", "Al", "N", "N", "N", "N", "N", "Rh", "Rh", "Ti", "Ti", "Ti", "Rh", "Rh", "Rh", "Rh", "Rh", "Rh", "Ti", "Ti", "Ti", "Rh", "Rh", "Rh", "Rh", "Rh", "Rh", "Rh", "Rh", "Rh", "Ti", "Ti", "Ti", "Rh", "Rh", "Rh"], "cartesian_positions_angstrom": [[-1.702, 6.384, -12.467], [0.898, 1.846, -12.424], [-4.083, 5.015, -12.395], [3.269, 3.198, -12.401], [-0.407, 4.106, -12.39], [-2.781, 2.722, -12.366], [-3.42, 6.852, -10.609], [-0.983, 2.291, -10.62], [-2.305, 4.492, -10.466], [0.069, 5.906, -10.545], [1.397, 3.587, -10.369], [-5.791, 5.676, -10.378], [-1.687, 6.412, -9.667], [-3.09, 3.678, -8.055], [3.114, 3.608, -8.038], [0.059, 3.656, -8.054], [1.51, 0.881, -7.99], [-1.601, 6.364, -7.754], [-1.536, 2.729, -7.351], [0.046, 5.461, -7.308], [1.575, 2.702, -7.273], [-3.194, 5.442, -7.235], [4.673, 2.75, -7.221], [-3.162, 5.44, -5.361], [-1.558, 2.727, -5.423], [0.028, 5.444, -5.396], [-0.01, 0.021, -5.35], [1.578, 2.726, -5.384], [-4.72, 6.363, -4.789], [-3.13, 3.625, -4.809], [-1.564, 6.354, -4.818], [3.138, 3.647, -4.802], [0.003, 3.634, -4.818], [-4.718, 6.356, -2.846], [-3.145, 3.632, -2.846], [-1.573, 6.356, -2.846], [3.145, 3.632, -2.846], [0.0, 3.632, -2.846], [-3.145, 5.448, -2.178], [-1.573, 2.724, -2.178], [0.0, 5.448, -2.178], [0.0, 0.0, -2.178], [1.573, 2.724, -2.178], [-3.145, 5.448, -0.286], [-1.573, 2.724, -0.286], [0.0, 5.448, -0.286], [0.0, 0.0, -0.286], [1.573, 2.724, -0.286], [-4.718, 6.356, 0.286], [-3.145, 3.632, 0.286], [-1.573, 6.356, 0.286], [3.145, 3.632, 0.286], [0.0, 3.632, 0.286], [-4.718, 6.356, 2.252], [-3.145, 3.632, 2.252], [-1.573, 6.356, 2.252], [3.145, 3.632, 2.252], [0.0, 3.632, 2.252], [-3.145, 5.448, 2.919], [-1.573, 2.724, 2.919], [0.0, 5.448, 2.919], [0.0, 0.0, 2.919], [1.573, 2.724, 2.919], [-3.144, 5.446, 4.812], [-1.573, 2.723, 4.804], [0.001, 5.443, 4.809], [-0.001, 0.001, 4.811], [1.569, 2.727, 4.809], [-4.717, 6.362, 5.381], [-3.143, 3.623, 5.388], [-1.567, 6.354, 5.381], [3.14, 3.638, 5.389], [-0.007, 3.627, 5.403], [-3.139, 3.612, 7.343], [3.133, 3.646, 7.345], [-1.561, 6.348, 7.336], [1.572, 0.92, 7.336], [-0.012, 3.624, 7.368], [-0.011, 0.005, 7.963], [-3.146, 5.433, 7.96], [1.572, 2.737, 8.027], [0.012, 5.439, 8.026], [-1.579, 2.719, 8.083], [-3.141, 5.462, 9.832], [-6.273, 5.44, 9.836], [-0.0, 5.447, 9.926], [1.574, 2.721, 9.927], [-1.594, 2.71, 10.001], [-1.582, 6.357, 10.336], [-4.717, 6.344, 10.337], [-0.002, 3.629, 10.552], [-3.172, 3.669, 10.568], [3.167, 3.588, 10.569], [-1.491, 6.1, 12.379], [1.393, 1.107, 12.38], [-3.587, 4.295, 12.45], [3.468, 2.898, 12.449], [-0.013, 3.624, 12.566], [-0.587, 1.791, 14.201], [-1.88, 4.044, 14.221], [1.787, 3.162, 14.244], [0.491, 5.419, 14.226], [-3.2, 6.322, 14.424], [-5.56, 4.963, 14.421], [-3.731, 4.524, 16.284], [-0.052, 3.601, 16.311], [3.632, 2.679, 16.285], [-1.352, 5.844, 16.249], [-2.403, 2.245, 16.191], [1.241, 1.353, 16.251], [-1.885, 4.051, 18.18], [1.783, 3.152, 18.175], [-5.555, 4.96, 18.175], [-3.196, 6.326, 18.166], [0.476, 5.41, 18.179], [-0.579, 1.791, 18.182], [-3.718, 4.504, 20.092], [-0.054, 3.603, 20.1], [3.62, 2.698, 20.093], [-1.376, 5.856, 20.123], [-2.416, 2.24, 20.108], [1.277, 1.343, 20.112]]}}], "notes_on_the_results": {"notes": ["the search could add or remove atoms at the chemical potentials given, as if from a reservoir, and the interface energy includes what that gained; had the two crystals been their only source, with pure elements left over or the alloy's proportions shifted, the same cells would give 2.18 J/m², or less if those elements reacted in turn"]}, "run_times": ["structure search with the learned potential PET-MAD, 2 runs (72 to 122 atoms): 529 to 988 s each on 16 vCPUs (AMD EPYC).", "r²SCAN relaxation in our DFT code, 2 runs (72 to 122 atoms): 137 to 180 s each on 16 vCPUs (AMD EPYC).", "r²SCAN single point in our DFT code (72 atoms): 329 s on 16 vCPUs (Intel Xeon).", "r²SCAN single point in our DFT code (122 atoms): 188 s on 16 vCPUs (AMD EPYC)."]}